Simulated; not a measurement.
{"property": "adsorption energy", "adsorbate": "GaEt3", "adsorbate_name": "triethylgallium", "adsorbate_formula": "C6H15Ga", "surface": "bare Mo(110)", "series": ["Adsorption of compounds of Ga on bare Mo(110), changing the ligands", "Adsorption of GaEt3 on the close-packed faces of bare metals, changing the metal", "Adsorption of GaEt3 on the metals, nitrides and oxides that meet in selective deposition, changing the surface"], "definition": "The energy of the slab with one adsorbate, less those of the relaxed clean slab and the free adsorbate, so that a negative one means binding. It has no zero-point, thermal or spin–orbit term.", "method": "Plane-wave PAW DFT, with a dipole correction and Gaussian smearing of 0.2 eV, extrapolated to none. r²SCAN+rVV10 relaxed the slabs at a cutoff of 570 eV with a Γ-centred 3×3 mesh. rev-vdW-DF2 and vdW-DF2 each relaxed the lowest structure and its references again, with no search of its own (so a looser form may be lower in it) and with the slab scaled to its own lattice, at 510 eV (570 for vdW-DF2). The free adsorbate is in a box, at Γ with 0.01 eV of smearing, relaxed from a conformer that the learned potential OrbMol chose. The DFT code's cutoffs are the middle of a smooth edge, and its single points have its search for lower electronic states. The slab's runs have no spin.", "slab": "The slab was cut from the bulk crystal, with 4 atomic layers. The lowest 2 are held at the bulk's places. Its cell has 64 Mo, and one adsorbate on one side, which is 0.89 per nm².", "search": "The learned potential PET-MAD with D3 and another learned potential proposed poses from 240 starts and 48 further moves. DFT took a few steps in 13 trials, and went on to relax 7. The search was for the whole molecule, and didn't look for its reactions, whose products may lie much lower. Starts were put in contact, so a barrier may lie between the gas and a structure here.", "known_errors": "Against 16 measured energies of NH₃ and small organic molecules on Cu, Ag, Au and Pt, r²SCAN+rVV10 failed our check. It missed them by 0.22 eV on average (31% of their mean), always binding too strongly, and changes between like cases by 0.22 eV (42%). The other methods' errors in the energies were 11% in rev-vdW-DF2, 34% in vdW-DF2 and 55% in RPBE (4 cases). None of those adsorbates had Ga. Against the RPA on its own structures, on Cu, Ru, Mo and TiN, r²SCAN+rVV10 bound molecules more strongly by 0.42 eV on average (44%, in 38 cases), and atoms and radicals by 0.45 eV (12%, in 17). rev-vdW-DF2 did so by 21% and 13%. In 70 random cases, two searches that were at least as thorough as this one differed by over 0.05 eV in five (by up to 1.2 eV, or about 50%), and in a sixth only one of them found a minimum with the molecule whole. So a lower structure is missed in a few per cent or more. In 25 cases, 1.3 to 2 times the area moved the energy by 0.02 eV on average (1%), and 0.19 at most. On ten metallic faces two more held layers moved CO's and O's energies by 0.06 eV on average (2%), and by 0.13 at most.", "adsorption_energy_eV": {"r²SCAN+rVV10": -2.45, "rev-vdW-DF2": -2.08, "vdW-DF2": -1.04}, "agreement": "The 3 functionals agree on the sign. They span 1.41 eV, or 58% of r²SCAN+rVV10's value.", "lower_product_from_another_start": {"about": "So in r²SCAN+rVV10 the whole adsorbate is at best metastable. The barrier to this wasn't calculated and may be high, and other products may lie lower.", "binding": "It is split into C4H10Ga (bonded to the surface's Mo) and C2H5 (bonded to the surface's Mo). Within the adsorbate 1 Ga–C bond opened.", "energy_from_the_same_zero_eV": {"r²SCAN+rVV10": -3.26, "rev-vdW-DF2": -2.92, "vdW-DF2": null}, "why_null": {"vdW-DF2": "It didn't keep this form in that functional. It is split into C2H5Ga (bonded to the surface's Mo) and 2 × C2H5 (bonded to the surface's Mo). Within the adsorbate 2 Ga–C bonds opened."}}, "log10_of_the_desorption_rate_per_s": {"about": "Only an estimate, which takes the binding energy for the barrier. Its prefactor of 1e16 per second is assumed, and could be off by two or three powers of ten. Each 0.1 eV of error in the energy is about another, and r²SCAN+rVV10 mostly binds too strongly, so the true rate is probably higher, and may lie outside the range. A reaction may come first.", "150 °C": {"r²SCAN+rVV10": -13, "range_over_the_functionals": [-13, 4]}, "300 °C": {"r²SCAN+rVV10": -6, "range_over_the_functionals": [-6, 7]}}, "in_r²SCAN+rVV10": {"geometry": {"about": "A bond here is a distance within 0.4 Å of the sum of two covalent radii, or 0.3 Å with H.", "binding": "Its Ga is bonded to 3 Mo of the surface; 3 of its H are each bonded to 1 Mo of the surface; 2 of its C are each bonded to 1 Mo of the surface.", "bonds_to_the_surface": {"adsorbate Ga (which had bonds to 3 C) to surface Mo": {"ang": [2.69, 2.72, 2.74], "bond_index_ICOBI": [0.27, 0.27, 0.27]}, "adsorbate H (which had bonds to 1 C) to surface Mo": {"ang": [2.08, 2.11, 2.14], "bond_index_ICOBI": [0.08, 0.07, 0.07]}, "adsorbate C (which had bonds to 1 C, 2 H and 1 Ga) to surface Mo": {"ang": [2.6, 2.64], "bond_index_ICOBI": [0.17, 0.15]}}, "height_of_its_lowest_Ga_over_the_outermost_Mo_ang": 2.2, "its_most_changed_bonds_free_and_adsorbed_ang": {"Ga–C": [[1.971, 2.036], [1.971, 2.025], [1.971, 2.014]], "C–H": [[1.096, 1.141], [1.096, 1.135], [1.096, 1.131], [1.092, 1.098]]}, "angles_free_and_adsorbed_deg": {"at its bonded Ga": [[119.9, 120.0, 120.0], [111.7, 114.0, 115.5]]}, "largest_move_in_the_slab_but_for_H_ang": {"Mo": 0.11}, "shortest_distance_to_its_periodic_images_ang": 5.04}, "parts_of_the_energy_eV": {"straining_the_slab": 0.21, "straining_the_adsorbate": 0.67, "between_its_periodic_images_without_the_slab": -0.01, "joining_the_two_in_those_shapes": -3.32}, "rVV10's_term_within_the_whole_eV": -0.84, "bader_charges_e": {"net_on_the_adsorbate's_atoms": -0.58, "at_its_closest_bonds_before_and_after": {"adsorbate Ga (which had bonds to 3 C)": [1.26, 0.84], "adsorbate H (which had bonds to 1 C)": [-0.02, -0.09], "adsorbate C (which had bonds to 1 C, 2 H and 1 Ga)": [-0.36, -0.4], "surface Mo": [-0.07, 0.15]}}, "dipole_of_the_free_adsorbate_debye": 0.01, "work_function_clean_and_covered_eV": [4.74, 3.88], "d_band_centre_of_the_clean_site_from_the_fermi_level_eV": {"Mo": -0.22}, "other_relaxed_structures": [{"binding": "Its Ga is bonded to 3 Mo of the surface; 2 of its C are each bonded to 1 Mo of the surface; 2 of its H are each bonded to 1 Mo of the surface.", "closest_bonds": ["adsorbate Ga (which had bonds to 3 C) to surface Mo, 2.69 Å", "adsorbate Ga (which had bonds to 3 C) to surface Mo, 2.75 Å"], "energy_from_the_same_zero_eV": -2.4}], "structure": {"about": "In Å, from the slab's nearest atom, with z along the outward normal.", "cell_ang": [[10.891, 0.0, 0.0], [-3.63, 10.268, 0.0], [0.0, 0.0, 28.0]], "adsorbate": ["Ga 1.34 -0.98 2.12", "C 0.15 1.46 3.37", "C -0.24 0.22 2.58", "H -0.71 2.12 3.54", "H 0.57 1.20 4.34", "H 0.91 2.05 2.84", "H -0.95 0.56 1.76", "H -0.90 -0.44 3.15", "C 3.99 -1.28 3.37", "C 3.12 -0.23 2.68", "H 4.15 -2.16 2.73", "H 4.99 -0.89 3.61", "H 3.53 -1.63 4.30", "H 2.90 0.61 3.34", "H 3.77 0.27 1.90", "C -0.30 -3.14 3.38", "C 1.00 -2.91 2.63", "H -0.31 -2.60 4.33", "H -1.17 -2.79 2.80", "H -0.47 -4.20 3.59", "H 1.06 -3.71 1.82", "H 1.88 -3.18 3.23"], "nearest_atoms_of_the_slab": ["Mo 0.00 0.00 0.00", "Mo 0.92 -2.65 0.01", "Mo 2.80 0.00 0.01", "Mo 1.86 -5.19 -0.11", "Mo -2.71 -0.03 -0.11", "Mo 5.51 -0.03 -0.11", "Mo -0.88 2.56 -0.12", "Mo 3.70 -2.62 -0.12", "Mo -1.80 -2.62 -0.10", "Mo -0.88 -5.19 -0.11", "Mo 1.87 2.55 -0.10", "Mo 4.58 2.54 -0.10", "Mo 6.40 -2.61 -0.08", "Mo -3.59 2.53 -0.09"]}}, "as_the_other_functionals_relaxed_it": {"rev-vdW-DF2": {"lattice_longer_by_percent": 0.1, "binding": "Its Ga is bonded to 3 Mo of the surface; 2 of its H are each bonded to 1 Mo of the surface; 2 of its C are each bonded to 1 Mo of the surface.", "bond_from_its_Ga_to_Mo_ang": 2.7}, "vdW-DF2": {"lattice_longer_by_percent": 2.7, "binding": "Its Ga is bonded to 3 Mo of the surface; 1 of its C is bonded to 1 Mo of the surface.", "bond_from_its_Ga_to_Mo_ang": 2.86}}, "orbital_levels_from_the_vacuum_eV": {"about": "An empty level within 1.2 eV of the vacuum is left out.", "r²SCAN+rVV10": {"free_adsorbate": {"highest_filled": -5.84}}}, "runs_below": "They are those on the slab with its adsorbate, and any that ran out of memory. The references' had like inputs, and are left out with their warnings. The first steps were stopped after six on purpose, which the DFT code can call a failure.", "run_times": ["relaxations with a learned potential, and not DFT (86 atoms): 20 s on one shared H100.", "search for poses with the learned potential PET-MAD-S 1.6.0 and D3 (86 atoms): 1,329 s on 16 vCPUs (AMD EPYC).", "r²SCAN+rVV10 first steps from several poses in the DFT code, 4 runs (86 atoms): 1,374 to 3,048 s each on 8 vCPUs (AMD EPYC, Intel Xeon).", "r²SCAN+rVV10 relaxation, 6 runs (86 atoms): 566 to 3,070 s each on 8 vCPUs (AMD EPYC, Intel Xeon).", "run in the DFT code that needed more memory, 2 runs: 310 to 655 s each on 8 vCPUs (AMD EPYC).", "r²SCAN+rVV10 single point (86 atoms): 450 s on 16 vCPUs (AMD EPYC).", "r²SCAN+rVV10 single point, 3 runs (86 atoms): 487 to 599 s each on 8 vCPUs (AMD EPYC).", "rev-vdW-DF2 relaxation, 2 runs (86 atoms): 530 to 712 s each on 8 vCPUs (AMD EPYC).", "rev-vdW-DF2 single point, 2 runs (86 atoms): 186 to 195 s each on 8 vCPUs (AMD EPYC).", "vdW-DF2 relaxation, 2 runs (86 atoms): 1,337 to 1,486 s each on 8 vCPUs (AMD EPYC).", "vdW-DF2 single point, 2 runs (86 atoms): 84 to 130 s each on 16 vCPUs (AMD EPYC)."]}